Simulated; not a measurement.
{"formula": "MgPdPtAu", "space_group": "Pmmm", "property": "plasma frequency and Fermi velocity", "method": {"name": "r²SCAN", "program": "The DFT code and BoltzTraP2 26.3.1", "known_error": "In our tests on 28 metals, its plasma frequencies missed the measured ones by 13% in the median and were mostly too high, most of all in the magnets Fe and FeSn, at 1.7 and 2.6 times the measured."}, "notes": ["BoltzTraP2 interpolated the bands from 3600 irreducible k-points. The sums over the Fermi surface are at 300 K, without spin–orbit coupling. The plasma frequency is Drude's, unscreened. All electrons are taken to have one mean free path λ, which isn't calculated. Correlations that make electrons heavier are left out."], "values": {"plasma_frequency_eV": 6.13, "rms_fermi_velocity_1e5_m_per_s": 6.74, "resistivity_times_mean_free_path_1e-16_ohm_m2": 9.88, "lowest_plasma_frequency_eV": 5.66, "highest_plasma_frequency_eV": 6.4, "resistivity_times_mean_free_path_along_best_axis_1e-16_ohm_m2": 9.19, "resistivity_times_mean_free_path_along_worst_axis_1e-16_ohm_m2": 10.6}, "structure": {"cell": {"a": 3.912, "b": 4.006, "c": 4.028}, "sites": [["Mg", "1a", 0, 0, 0], ["Pd", "1f", 0.5, 0.5, 0], ["Pt", "1d", 0.5, 0, 0.5], ["Au", "1g", 0, 0.5, 0.5]], "relaxed_in": "r²SCAN", "starting_structure": "a calculated one from the Alexandria database"}, "ground_state": {"method": "r²SCAN", "program": "dft", "energy_above_hull_meV_per_atom": 29, "magnetic_order": "none"}, "notes_on_the_results": {"notes": ["The plasma frequency is 6.40 eV along b, 6.30 along a and 5.66 along c, with a root mean square of 6.13. On their own k-mesh, these sums have 0.50 states per eV and atom at the Fermi level.", "The resistivity times λ is 9.19 × 10⁻¹⁶ Ω m² along b, 9.94 along a and 10.6 along c, with a harmonic mean of 9.88."]}, "run_times": {"this_property": ["r²SCAN single point with band energies, 5 runs (4 atoms, 686 k-points): from 15 s (bands at 200 k-points) to 20 s (bands at 320 k-points) on 4 vCPUs (AMD EPYC), summing to 89 s.", "r²SCAN single point with band energies, 3 runs (4 atoms, 686 k-points): from 10 s (bands at 1,800 k-points) to 12 s (bands at 1,305 k-points) on 16 vCPUs (AMD EPYC), summing to 33 s.", "BoltzTraP2, band interpolation and Boltzmann transport, 3 runs (4 atoms, 7 bands): from 13 s (200 irreducible k-points) to 20 s (1,305 irreducible k-points) on 4 vCPUs (AMD EPYC), summing to 48 s.", "BoltzTraP2, band interpolation and Boltzmann transport (4 atoms, 7 bands, 3,600 irreducible k-points): 46 s on 32 vCPUs (AMD EPYC).", "Together these used 42 vCPU-minutes."]}}